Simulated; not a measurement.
{"formula": "Ag2PdSnF8", "space_group": "P-1", "property": "Seebeck coefficient against doping and temperature", "of": {"carriers": "holes"}, "method": {"name": "Boltzmann equation at a constant relaxation time, on r²SCAN's bands with spin–orbit coupling", "program": "The DFT code and BoltzTraP2 26.3.1", "known_error": "In our only tests with gaps over 1 eV in r²SCAN, on three oxides and TiCoSb, whose gaps reach 2.2 eV, it fell short of all 14 measured coefficients, typically by a third."}, "notes": ["BoltzTraP2 interpolated the bands from 382 k-points that symmetry leaves distinct, and misses further points near the edges by about 1 meV.", "Each mass is that of one parabolic band with as many holes and the same conductivity or Seebeck coefficient. Those are of the holes alone, and count the undoped crystal's own among them.", "While one sign of carrier conducts, the coefficient depends on how the relaxation time changes with energy, and not on its length. The second set of values has scattering in proportion to the density of states, which in doped crystals missed measurements by more, nearly always falling short, and sometimes had the wrong sign.", "Doping only moves the Fermi level in the static crystal's bands, which is crude at 10²¹ per cm³. Phonon drag and polarons are left out, and whether the crystal can be so doped or so heated isn't calculated.", "The remaining notes are on the crystal's structure and ground state.", "r²SCAN puts Cu's and Ag's filled d levels too high, so such a compound's gap is typically 1 to 2 eV too narrow, and can close."], "caution": "Some of these results are doubtful; see the notes after them.", "structure": {"cell": {"a": 4.857, "b": 5.251, "c": 7.202, "alpha": 84.71, "beta": 87.82, "gamma": 85.19}, "sites": [["Ag", "2i", 0.4342, 0.5109, 0.7518], ["Pd", "1a", 0, 0, 0], ["Sn", "1b", 0, 0, 0.5], ["F", "2i", 0.1357, 0.1256, 0.7376], ["F", "2i", 0.1197, 0.2972, 0.3445], ["F", "2i", 0.3076, 0.7352, 1.0121], ["F", "2i", 0.3519, 0.7965, 0.461]], "relaxed_in": "r²SCAN", "starting_structure": "a calculated one from the Alexandria database"}, "values": {"net_doping_per_cm3": [1e+18, 1e+19, 1e+20, 1e+21], "seebeck_coefficient_microvolt_per_K": {"300 K": [776, 577, 379, 179], "600 K": [810, 612, 413, 210], "900 K": [526, 616, 423, 220]}, "seebeck_coefficient_with_scattering_by_density_of_states_microvolt_per_K": {"300 K": [788, 590, 392, 202], "600 K": [832, 633, 435, 233], "900 K": [531, 632, 438, 234]}, "seebeck_coefficient_by_axis_microvolt_per_K": {"best conducting": {"300 K": [782, 584, 385, 185], "600 K": [814, 615, 416, 213], "900 K": [541, 618, 425, 221]}, "second": {"300 K": [724, 525, 326, 121], "600 K": [763, 565, 366, 164], "900 K": [596, 590, 394, 194]}, "third": {"300 K": [793, 595, 397, 205], "600 K": [856, 659, 460, 261], "900 K": [-522, 594, 498, 301]}}, "conductivity_over_relaxation_time_1e18_per_ohm_m_s": {"300 K": [0.0055, 0.055, 0.55, 5.3], "600 K": [0.0049, 0.049, 0.49, 4.7], "900 K": [0.0063, 0.042, 0.42, 4.0]}, "conductivity_over_relaxation_time_by_axis_1e18_per_ohm_m_s": {"best conducting": {"300 K": [0.014, 0.14, 1.4, 14], "600 K": [0.013, 0.13, 1.3, 13], "900 K": [0.017, 0.12, 1.2, 11]}, "second": {"300 K": [0.0019, 0.019, 0.19, 1.5], "600 K": [0.0011, 0.011, 0.11, 0.96], "900 K": [0.0011, 0.0081, 0.08, 0.72]}, "third": {"300 K": [4.1e-05, 0.00041, 0.0041, 0.042], "600 K": [4.8e-05, 0.00048, 0.0048, 0.049], "900 K": [0.00034, 0.00058, 0.0055, 0.056]}}, "undoped_seebeck_coefficient_microvolt_per_K": {"600 K": -4, "900 K": 48}, "undoped_seebeck_coefficient_with_scattering_by_density_of_states_microvolt_per_K": {"600 K": -107, "900 K": 45}, "undoped_seebeck_coefficient_by_axis_microvolt_per_K": {"best conducting": {"600 K": 30, "900 K": 76}, "second": {"600 K": 477, "900 K": 208}, "third": {"600 K": -1107, "900 K": -693}}, "undoped_conductivity_over_relaxation_time_1e18_per_ohm_m_s": {"600 K": 5.4e-05, "900 K": 0.0047}, "undoped_conductivity_over_relaxation_time_by_axis_1e18_per_ohm_m_s": {"best conducting": {"600 K": 0.00015, "900 K": 0.013}, "second": {"600 K": 8.7e-06, "900 K": 0.00072}, "third": {"600 K": 8.3e-06, "900 K": 0.00062}}, "undoped_carriers_of_each_sign_per_cm3": {"600 K": 5400000000000000.0, "900 K": 5.7e+17}, "fermi_level_below_the_valence_band_top_eV": {"300 K": [-0.18, -0.12, -0.06, 0.01], "600 K": [-0.4, -0.28, -0.16, -0.03], "900 K": [-0.61, -0.45, -0.27, -0.08]}, "conductivity_mass_in_electron_masses": {"300 K": [5.2, 5.2, 5.2, 5.3], "600 K": [5.8, 5.8, 5.8, 5.9], "900 K": [6.7, 6.7, 6.7, 7.0]}, "seebeck_mass_in_electron_masses": {"300 K": [8.9, 8.9, 8.8, 8.0], "600 K": [5.8, 5.8, 5.7, 5.2], "900 K": [4.2, 4.2, 4.2, 3.8]}, "highest_power_factor_over_relaxation_time_1e10_W_per_m_K2_s": {"300 K": 17, "600 K": 21, "900 K": 20}, "doping_at_that_power_factor_per_cm3": {"300 K": 1e+21, "600 K": 1e+21, "900 K": 1e+21}, "seebeck_coefficient_at_that_power_factor_microvolt_per_K": {"300 K": 179, "600 K": 210, "900 K": 220}, "gap_of_these_bands_eV": 1.31}, "ground_state": {"method": "r²SCAN", "program": "dft", "energy_above_hull_meV_per_atom": 48, "magnetic_order": "none"}, "notes_on_the_results": {"notes": ["The undoped crystal's own electrons and holes change the coefficient by 10 μV/K or more up to 10¹⁸ per cm³ at 900 K, and the second set's often at heavier doping and lower temperature too. Those values hang on the gap, and on giving electrons and holes the same relaxation time. r²SCAN usually makes a gap too narrow. HSE06 gives these bands a gap of 2.94 eV.", "The holes are so heavy that they may hop rather than move in bands, which the calculation assumes.", "The bands have a gap of 1.31 eV, against a gap of 1.33 eV without spin–orbit coupling.", "Within 0.3 eV of their top, the valence bands have maxima at Γ (one valley) and at the zone-boundary point k = (0.5, 0, 0) (one valley, 0.30 eV lower). Here k is in the reciprocal axes of the conventional cell. Valleys with a barrier of under 15 meV between them count as one.", "The undoped values hang on the gap, and the coefficient above all on the assumption that electrons and holes have the same relaxation time. At 600 K they hold only for a perfect crystal, since a real one's defects can outnumber so few carriers. At 600 K the coefficient can be tens of μV/K off, since the sums count no state over 18 kT from the Fermi level. At 300 K the gap is too wide for the sums to give them.", "The values without an axis are for grains of all orientations side by side. In so low a symmetry the axes are the conductivity's principal ones, which are found anew at each doping and temperature. It can conduct under 5% as well along the third as it does at best, so the coefficient there is of little use, and a few carriers of the other sign can set it.", "The highest power factor is sought among the dopings of 10¹⁷ to 10²¹ per cm³ that give the coefficient the carriers' own sign, and leave the Fermi level within 0.5 eV of the gap. At 300, 600 and 900 K it is still rising at one of those limits."]}, "run_times": {"this_property": ["r²SCAN+SOC single point with band energies, 2 runs (12 atoms, 60 k-points): 50 s (bands at 114 k-points) and 55 s (bands at 304 k-points) on 16 vCPUs (Intel Xeon).", "BoltzTraP2, band interpolation and Boltzmann transport (12 atoms, 12 bands, 382 irreducible k-points): 5 s on 4 vCPUs (AMD EPYC).", "BoltzTraP2, band interpolation and search for valleys (12 atoms, 12 bands, 382 irreducible k-points): 2 s on 4 vCPUs (AMD EPYC).", "Together these used 28 vCPU-minutes."]}}